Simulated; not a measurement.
{"formula": "HfZr2Si2", "space_group": "P4/mbm", "property": "plasma frequency and Fermi velocity", "method": {"name": "r²SCAN", "program": "The DFT code and BoltzTraP2 26.3.1", "known_error": "In our tests on 28 metals, its plasma frequencies missed the measured ones by 13% in the median and were mostly too high, most of all in the magnets Fe and FeSn, at 1.7 and 2.6 times the measured."}, "notes": ["BoltzTraP2 interpolated the bands from 120 irreducible k-points. The sums over the Fermi surface are at 300 K, without spin–orbit coupling. The plasma frequency is Drude's, unscreened. All electrons are taken to have one mean free path λ, which isn't calculated. Correlations that make electrons heavier are left out."], "structure": {"cell": {"a": 7.056, "c": 3.712}, "sites": [["Hf", "2a", 0, 0, 0], ["Zr", "4h", 0.1731, 0.6731, 0.5], ["Si", "4g", 0.3767, 0.8767, 0]], "relaxed_in": "r²SCAN", "starting_structure": "a calculated one from the Open Quantum Materials Database"}, "values": {"plasma_frequency_eV": 3.38, "rms_fermi_velocity_1e5_m_per_s": 3.36, "resistivity_times_mean_free_path_1e-16_ohm_m2": 15.1, "lowest_plasma_frequency_eV": 3.1, "highest_plasma_frequency_eV": 3.86, "resistivity_times_mean_free_path_along_best_axis_1e-16_ohm_m2": 11.7, "resistivity_times_mean_free_path_along_worst_axis_1e-16_ohm_m2": 17.7}, "ground_state": {"method": "r²SCAN", "program": "dft", "energy_above_hull_meV_per_atom": 0, "magnetic_order": "none"}, "notes_on_the_results": {"notes": ["The plasma frequency is 3.10 eV in the ab plane and 3.86 along c, with a root mean square of 3.38. On their own k-mesh, these sums have 0.71 states per eV and atom at the Fermi level.", "The resistivity times λ is 17.7 × 10⁻¹⁶ Ω m² in the ab plane and 11.7 along c, with a harmonic mean of 15.1."]}, "run_times": {"this_property": ["r²SCAN single point with band energies (10 atoms, 224 k-points, bands at 54 k-points): 17 s on 4 vCPUs (AMD EPYC).", "r²SCAN single point with band energies, 2 runs (10 atoms, 224 k-points): 9 s (bands at 120 k-points) and 14 s (bands at 320 k-points) on 16 vCPUs (AMD EPYC).", "BoltzTraP2, band interpolation and Boltzmann transport, 2 runs (10 atoms): 3 s (5 bands, 54 irreducible k-points) and 4 s (7 bands, 120 irreducible k-points) on 4 vCPUs (Intel Xeon).", "Together these used 7.7 vCPU-minutes."]}}